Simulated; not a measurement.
{"material": "amorphous SiO₂/largely crystalline HfO₂ with an oxide layer of 50% La and 50% Zr, at 3.6×10¹⁴ cations/cm²", "family": "thinner and thicker dipole layers between amorphous silica and largely crystalline hafnia", "design": {"dopant": "La", "codopant": "Zr", "share": 50, "cations": 4}, "added_cations_1e14_per_cm2": {"La": 1.81, "Zr": 1.81}, "method": "Learned potentials made this structure. NEP89 quenched the two films, and PET-MAD relaxed them, and then, with every mass set to 25 u, melted the middle of the stack at 5000 K, held it at 3200 K for 4.5 ps, cooled it to 1400 K in 9 ps and then to 100 K, and relaxed it. r²SCAN at 500 eV (PAW, Γ point, dipole correction) then relaxed it for up to 12 steps, towards 0.12 eV/Å. Atoms tagged 0 stayed where the potentials put them, and those tagged 2 moved as one body. The undoped stacks' and crystalline oxides' values were calculated beforehand in the DFT code, with the same PAW files. A threshold shift is the vacuum step of a blank, which is the same stack with a layer of HfO₂, less this stack's. The blank's layer has as many cations as this one. What HSE06 adds to the blank is taken from a blank with eight. No cell was tested for whether bonds still join the silica to the hafnia.", "check_against_measurements": "At this dose the method failed its check. With La, Al and Y, mean shifts from the blank were 0.165 V off, where predicting no shift gives 0.166, though the three came out in the measured order. From the stack with no layer, which wasn't the check's zero, they were 0.05 V off. The measured values were interpolated or scaled from other doses, and the other elements and quantities are unchecked at this one. Measured with La alone, in other stacks: −55 mV for each 10¹⁴/cm² (Suarez-Segovia et al., IEEE Electron Device Letters), and −0.35 V from a cap of unknown dose (Sato et al., VLSI Symposium 2008). No measured shift was compared for Zr.", "limits": "There is no silicon channel, gate metal or fixed charge, and the layer was put at the interface by hand. The potentials have no explicit long-range electrostatics. PET-MAD's energies favour large dipoles more than r²SCAN's do, so it probably exaggerates differences between layers. The slab's free faces can set its gap. The melt's height is fixed by an assumed volume for each oxide, which the added thickness mostly repeats.", "note": "This is one small glass. Its step scatters from glass to glass by 0.6 to 1.2 V, depending on the layer, so only the mean of many is a prediction. A state's shares are as the DFT code divides it among the atoms, and another division would give other shares.", "zero_of_the_shifts": "The blank only adds HfO₂ to HfO₂, which should shift nothing, yet its vacuum step lies 0.21 ± 0.05 V from that of the stack with no layer, for an unknown cause. So the zero of these shifts is unsure by about that much, and those from the blank were mostly more negative than the measured ones.", "threshold_shift_of_all_cells_V": {"mean": -0.257, "standard_error": 0.071, "cells": 127, "mean_from_the_stack_with_no_layer": -0.046}, "r2SCAN": {"vacuum_step_hafnia_less_silica_eV": -0.454, "slab_gap_eV": 3.994, "highest_filled_state_shares": {"Si": 0.0, "O": 0.96, "Hf": 0.04, "La": 0.0, "Zr": 0.0}, "lowest_empty_state_shares": {"Si": 0.03, "O": 0.32, "Hf": 0.01, "La": 0.05, "Zr": 0.6}, "threshold_shift_V": -1.239, "largest_force_left_eV_per_angstrom": 0.078, "dopants": {"La": {"effective_coordination_number": 5.86, "oxygen_bond_angstrom": 2.417, "share_of_its_oxygens_on_Si": 0.46, "share_of_its_oxygens_on_Hf": 0.54}, "Zr": {"effective_coordination_number": 4.19, "oxygen_bond_angstrom": 2.024, "share_of_its_oxygens_on_Si": 0.78, "share_of_its_oxygens_on_Hf": 0.22}}, "Si_O_Si_bridges": 41, "oxygens_on_one_Si": 14, "O_O_bonds": 0}, "structure_from_the_learned_potentials": {"cell_angstrom": [10.5, 10.5, 28.0], "elements": "Si Si O O O Si O Si Si O O Si O O Si O O O O O O Si O O Si Si Si Si O O O Si O O O O Si O Si O O O O O Si O O O Si O O Si O Si O O Si O O O Si O Si O O O O O Si O Si O Hf O Hf O O O O O O O O O Hf Hf Hf Hf O O O O O O O Hf Hf Hf O O O O O Hf Hf O O O O Hf O Hf O O O Hf O Hf Hf O Hf O O Hf O O O O Hf Hf Hf O Hf O O O O O Hf O Hf O O O O O O O La La O O Zr Zr O", "tags": "11010011101110000100101101000010011000100000001101111100010111110011101111111111112121212122211211222122222122221212212212121221212111212111122211111111111", "positions_angstrom": [[2.066, 6.786, 13.628], [5.761, 7.568, 9.578], [6.332, 1.3, 5.252], [4.556, 5.582, 16.653], [5.314, 8.679, 8.46], [4.929, 1.329, 6.106], [4.436, 2.136, 10.87], [7.833, 4.017, 10.636], [2.593, 0.724, 14.116], [9.841, 3.925, 6.979], [6.234, 4.158, 11.098], [8.859, 1.238, 11.895], [1.351, 3.281, 11.476], [1.359, 10.039, 5.499], [8.41, 9.022, 7.446], [3.289, 8.158, 5.679], [5.456, 6.79, 6.475], [8.729, 5.105, 11.471], [3.045, 9.826, 7.692], [9.927, 9.384, 7.017], [4.53, 6.635, 10.067], [8.284, 3.799, 7.441], [2.128, 1.156, 10.144], [2.758, 9.961, 15.12], [10.483, 0.13, 6.144], [7.981, 7.209, 15.363], [7.74, 1.018, 6.026], [6.879, 6.454, 7.17], [4.402, 2.863, 6.186], [0.426, 1.409, 7.014], [10.245, 1.255, 11.05], [3.821, 6.833, 6.458], [3.861, 0.31, 5.416], [5.657, 2.486, 13.098], [8.459, 6.397, 13.974], [8.003, 7.577, 6.841], [0.567, 2.962, 7.405], [3.082, 6.84, 7.936], [0.901, 2.158, 10.389], [7.867, 2.301, 7.013], [8.279, 9.181, 9.038], [9.19, 0.723, 5.273], [6.716, 6.516, 8.789], [3.444, 5.372, 5.832], [4.472, 10.071, 8.465], [1.948, 3.514, 6.831], [8.927, 1.327, 13.5], [4.233, 10.258, 10.066], [2.856, 9.693, 6.061], [2.507, 6.013, 14.988], [8.127, 2.616, 11.415], [3.489, 5.821, 9.12], [6.578, 8.27, 10.782], [5.028, 3.294, 11.803], [8.104, 3.951, 9.033], [0.556, 2.949, 9.023], [3.469, 4.04, 6.781], [0.69, 7.625, 13.562], [7.447, 10.14, 6.808], [7.891, 6.041, 16.544], [5.235, 1.916, 14.645], [3.097, 0.45, 12.538], [2.272, 4.593, 11.542], [1.451, 5.612, 12.53], [3.98, 4.497, 8.286], [5.157, 0.792, 7.639], [2.308, 5.336, 10.104], [8.004, 10.463, 11.362], [3.463, 0.838, 10.998], [7.414, 4.981, 6.745], [8.024, 9.025, 10.629], [9.152, 8.104, 11.346], [7.59, 6.834, 18.627], [2.514, 5.535, 18.493], [7.751, 1.415, 18.51], [3.496, 7.418, 13.268], [9.253, 5.495, 18.822], [5.741, 5.392, 13.953], [2.497, 8.017, 18.971], [0.699, 8.046, 17.131], [4.133, 2.832, 17.245], [9.41, 0.2, 18.892], [2.395, 9.61, 22.739], [5.869, 2.667, 19.122], [2.393, 2.926, 21.214], [9.918, 1.495, 15.331], [5.892, 8.175, 21.219], [9.457, 9.27, 17.331], [4.143, 6.771, 20.733], [0.516, 0.074, 16.769], [9.394, 9.606, 22.744], [7.642, 9.293, 20.927], [2.392, 1.55, 22.686], [7.62, 3.148, 17.426], [1.111, 1.336, 14.246], [4.145, 0.26, 22.311], [2.274, 9.251, 16.961], [9.436, 4.09, 17.378], [2.393, 6.8, 22.689], [0.643, 9.293, 20.924], [0.646, 6.772, 20.732], [9.03, 8.398, 15.511], [0.643, 4.043, 20.921], [5.893, 2.926, 21.214], [7.644, 0.259, 22.312], [2.391, 4.358, 22.74], [7.642, 6.773, 20.733], [6.012, 5.476, 18.701], [4.142, 1.522, 20.73], [7.644, 5.51, 22.312], [0.646, 1.521, 20.728], [9.393, 2.926, 21.213], [9.492, 2.712, 19.036], [5.894, 4.354, 22.743], [0.439, 2.608, 16.974], [4.143, 5.51, 22.315], [7.644, 1.522, 20.729], [5.947, 9.517, 16.53], [0.644, 5.509, 22.312], [9.394, 6.796, 22.687], [0.667, 1.357, 18.578], [4.144, 4.044, 20.926], [6.432, 7.84, 15.183], [9.393, 8.176, 21.218], [2.591, 0.201, 18.27], [4.146, 9.296, 20.922], [9.393, 1.546, 22.682], [8.427, 0.624, 16.586], [2.394, 8.176, 21.217], [4.108, 1.504, 18.689], [0.644, 0.26, 22.31], [7.475, 8.638, 17.498], [4.188, 6.78, 18.538], [9.44, 7.976, 19.021], [5.893, 9.604, 22.748], [5.82, 0.364, 18.034], [9.394, 4.356, 22.741], [2.316, 2.573, 19.125], [5.783, 3.955, 17.404], [5.71, 0.434, 15.09], [0.687, 6.576, 18.561], [5.894, 1.544, 22.681], [7.644, 4.044, 20.924], [5.89, 6.795, 22.689], [3.602, 1.95, 14.624], [4.244, 8.36, 16.845], [5.987, 3.092, 15.455], [0.426, 5.359, 16.933], [2.356, 4.212, 16.533], [7.576, 4.029, 13.876], [9.264, 3.41, 15.309], [5.806, 7.918, 19.166], [4.669, 6.644, 14.824], [9.758, 6.683, 12.495], [3.757, 4.278, 12.113]]}, "structure_after_r2SCAN": {"cell_angstrom": [10.5, 10.5, 28.0], "elements": "Si Si O O O Si O Si Si O O Si O O Si O O O O O O Si O O Si Si Si Si O O O Si O O O O Si O Si O O O O O Si O O O Si O O Si O Si O O Si O O O Si O Si O O O O O Si O Si O Hf O Hf O O O O O O O O O Hf Hf Hf Hf O O O O O O O Hf Hf Hf O O O O O Hf Hf O O O O Hf O Hf O O O Hf O Hf Hf O Hf O O Hf O O O O Hf Hf Hf O Hf O O O O O Hf O Hf O O O O O O O La La O O Zr Zr O", "tags": "11010011101110000100101101000010011000100000001101111100010111110011101111111111112121212122211211222122222122221212212212121221212111212111122211111111111", "positions_angstrom": [[2.133, 6.968, 13.416], [5.754, 7.564, 9.582], [6.332, 1.3, 5.252], [4.654, 5.856, 16.417], [5.314, 8.679, 8.46], [4.929, 1.329, 6.106], [4.423, 2.268, 10.679], [7.818, 4.078, 10.6], [2.646, 0.923, 13.97], [9.841, 3.925, 6.979], [6.22, 4.276, 10.992], [8.802, 1.294, 11.829], [1.335, 3.298, 11.461], [1.359, 10.039, 5.499], [8.41, 9.022, 7.446], [3.289, 8.158, 5.679], [5.456, 6.79, 6.475], [8.746, 5.145, 11.41], [3.045, 9.826, 7.692], [9.927, 9.384, 7.017], [4.522, 6.627, 10.059], [8.284, 3.799, 7.441], [2.116, 1.17, 10.109], [2.823, 10.141, 14.926], [10.483, 0.13, 6.144], [8.038, 7.457, 15.142], [7.74, 1.018, 6.026], [6.879, 6.454, 7.17], [4.402, 2.863, 6.186], [0.426, 1.409, 7.014], [10.191, 1.28, 10.99], [3.821, 6.833, 6.458], [3.861, 0.31, 5.416], [5.656, 2.58, 12.93], [8.499, 6.568, 13.804], [8.003, 7.577, 6.841], [0.567, 2.962, 7.405], [3.082, 6.84, 7.936], [0.886, 2.161, 10.384], [7.867, 2.301, 7.013], [8.279, 9.181, 9.038], [9.19, 0.723, 5.273], [6.716, 6.516, 8.789], [3.444, 5.372, 5.832], [4.472, 10.071, 8.465], [1.948, 3.514, 6.831], [8.916, 1.442, 13.416], [4.266, 10.31, 10.046], [2.856, 9.693, 6.061], [2.594, 6.305, 14.816], [8.056, 2.662, 11.354], [3.48, 5.821, 9.115], [6.562, 8.279, 10.784], [5.017, 3.391, 11.664], [8.104, 3.951, 9.033], [0.556, 2.949, 9.023], [3.469, 4.04, 6.781], [0.764, 7.81, 13.3], [7.447, 10.14, 6.808], [7.948, 6.296, 16.331], [5.257, 2.088, 14.489], [3.212, 0.611, 12.447], [2.24, 4.621, 11.494], [1.466, 5.672, 12.476], [3.98, 4.497, 8.286], [5.157, 0.792, 7.639], [2.258, 5.347, 10.047], [7.934, 10.51, 11.336], [3.501, 0.944, 10.9], [7.414, 4.981, 6.745], [7.988, 9.067, 10.62], [9.169, 8.184, 11.268], [7.68, 7.118, 18.378], [2.596, 5.854, 18.257], [7.854, 1.721, 18.251], [3.55, 7.554, 12.954], [9.347, 5.795, 18.573], [5.771, 5.591, 13.762], [2.582, 8.341, 18.704], [0.765, 8.316, 16.871], [4.243, 3.133, 17.011], [9.503, 0.498, 18.646], [2.492, 9.947, 22.464], [5.971, 2.982, 18.854], [2.49, 3.262, 20.938], [10.011, 1.75, 15.133], [5.989, 8.511, 20.944], [9.544, 9.548, 17.077], [4.24, 7.108, 20.458], [0.61, 0.348, 16.542], [9.491, 9.943, 22.469], [7.74, 9.63, 20.651], [2.489, 1.886, 22.411], [7.719, 3.459, 17.157], [1.163, 1.528, 14.007], [4.242, 0.597, 22.036], [2.347, 9.505, 16.784], [9.532, 4.388, 17.118], [2.49, 7.137, 22.414], [0.74, 9.63, 20.648], [0.743, 7.109, 20.457], [9.104, 8.638, 15.26], [0.74, 4.38, 20.646], [5.99, 3.263, 20.938], [7.741, 0.596, 22.037], [2.488, 4.695, 22.465], [7.738, 7.11, 20.458], [6.092, 5.782, 18.479], [4.239, 1.859, 20.454], [7.741, 5.846, 22.037], [0.743, 1.858, 20.453], [9.49, 3.262, 20.938], [9.592, 3.022, 18.766], [5.992, 4.691, 22.468], [0.536, 2.891, 16.717], [4.24, 5.846, 22.039], [7.742, 1.858, 20.454], [5.991, 9.727, 16.369], [0.741, 5.846, 22.036], [9.491, 7.133, 22.411], [0.77, 1.654, 18.331], [4.241, 4.381, 20.65], [6.499, 8.088, 14.956], [9.49, 8.512, 20.942], [2.688, 0.516, 18.02], [4.243, 9.633, 20.647], [9.49, 1.882, 22.407], [8.522, 0.925, 16.37], [2.491, 8.513, 20.941], [4.21, 1.797, 18.435], [0.741, 0.597, 22.034], [7.581, 8.91, 17.246], [4.285, 7.065, 18.279], [9.533, 8.281, 18.76], [5.99, 9.94, 22.472], [5.913, 0.658, 17.798], [9.491, 4.693, 22.466], [2.408, 2.896, 18.839], [5.885, 4.259, 17.164], [5.728, 0.608, 14.914], [0.761, 6.866, 18.308], [5.991, 1.881, 22.406], [7.741, 4.381, 20.648], [5.988, 7.132, 22.413], [3.623, 2.159, 14.513], [4.298, 8.587, 16.608], [6.04, 3.27, 15.252], [0.518, 5.644, 16.69], [2.451, 4.47, 16.342], [7.598, 4.192, 13.706], [9.377, 3.681, 15.047], [5.883, 8.258, 18.864], [4.737, 6.908, 14.571], [9.828, 6.764, 12.368], [3.74, 4.34, 12.031]]}, "run_times": ["melt and quench of 2 cells with the learned potential PET-MAD, 64 runs (155 atoms): 3,767 to 5,596 s each on 4 vCPUs (AMD EPYC, Intel Xeon).", "r²SCAN relaxation, 128 runs (155 atoms): 109 to 782 s each on 16 vCPUs (AMD EPYC, Intel Xeon).", "HSE06 single point, 3 runs (155 atoms): 532 to 714 s each on 16 vCPUs (AMD EPYC, Intel Xeon)."]}